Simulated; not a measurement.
{"formula": "IrB3", "space_group": "P6_3/mmc", "property": "plasma frequency and Fermi velocity", "method": {"name": "r²SCAN", "program": "The DFT code and BoltzTraP2 26.3.1", "known_error": "In our tests on 28 metals, its plasma frequencies missed the measured ones by 13% in the median and were mostly too high, most of all in the magnets Fe and FeSn, at 1.7 and 2.6 times the measured."}, "notes": ["BoltzTraP2 interpolated the bands from 1472 irreducible k-points. The sums over the Fermi surface are at 300 K, without spin–orbit coupling. The plasma frequency is Drude's, unscreened. All electrons are taken to have one mean free path λ, which isn't calculated. Correlations that make electrons heavier are left out."], "values": {"plasma_frequency_eV": 7.15, "rms_fermi_velocity_1e5_m_per_s": 6.44, "resistivity_times_mean_free_path_1e-16_ohm_m2": 6.63, "lowest_plasma_frequency_eV": 4.98, "highest_plasma_frequency_eV": 10.19, "resistivity_times_mean_free_path_along_best_axis_1e-16_ohm_m2": 3.47, "resistivity_times_mean_free_path_along_worst_axis_1e-16_ohm_m2": 12.2}, "structure": {"cell": {"a": 2.93, "c": 9.179}, "sites": [["Ir", "2a", 0, 0, 0], ["B", "2b", 0, 0, 0.25], ["B", "4f", "1/3", "2/3", 0.1636]], "relaxed_in": "r²SCAN", "starting_structure": "a calculated one from the Open Quantum Materials Database"}, "ground_state": {"method": "r²SCAN", "program": "dft", "energy_above_hull_meV_per_atom": 110, "magnetic_order": "none"}, "notes_on_the_results": {"notes": ["The plasma frequency is 4.98 eV in the ab plane and 10.19 along c, with a root mean square of 7.15. On their own k-mesh, these sums have 0.40 states per eV and atom at the Fermi level.", "The resistivity times λ is 12.2 × 10⁻¹⁶ Ω m² in the ab plane and 3.47 along c, with a harmonic mean of 6.63."]}, "run_times": {"this_property": ["r²SCAN single point with band energies, 5 runs (8 atoms, 845 k-points): from 6 s (bands at 90 k-points) to 15 s (bands at 320 k-points) on 4 vCPUs (AMD EPYC), summing to 56 s.", "r²SCAN single point with band energies, 2 runs (8 atoms, 845 k-points): 5 s (bands at 576 k-points) and 12 s (bands at 1,472 k-points) on 16 vCPUs (AMD EPYC).", "BoltzTraP2, band interpolation and Boltzmann transport, 4 runs (8 atoms): from 14 s (4 bands, 576 irreducible k-points) to 23 s (5 bands, 1,472 irreducible k-points) on 4 vCPUs (AMD EPYC), summing to 70 s.", "Together these used 13 vCPU-minutes."]}}